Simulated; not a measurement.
{"film": "amorphous In–Ga–Zn oxide (In:Ga:Zn = 2:1:1)", "defect": "one added H", "method": "Plane-wave PAW DFT in VASP 6.6.1, with the potentials In_d, Ga_d_GW, Zn, O and H, at 450 eV, in a periodic amorphous cell of about 72 metal atoms, made self-consistent at the one k-point (¼, ¼, ¼). Each run begins with a rough one in PBEsol, which in a charged cell gives a BRMIX warning, as it starts from neutral atoms. Every run is a single point at a structure that r²SCAN relaxed in our DFT code, in a cell that a learned potential had quenched. A defect's structure is a minimum from a search about one site. It needn't be the lowest there, nor its charge the stable one. The cell has one defect for about 100 O, and a uniform background cancels any charge. Its O are matched to the perfect film's by the least movement, which also names any vacant site, and a distance from the defect is from the nearest of that site and its H. r²SCAN and LAK are meta-GGAs, and HSE06 is a screened hybrid. A quadrupole coupling, as NMR sees it, is C_Q = eQV_zz/h, where V_zz is the largest principal value in size of the electric field gradient at the nucleus, with the atoms at rest and no spin. η is that tensor's asymmetry, from 0 to 1, and near 1 the sign of C_Q means little. Q is 2.85783 for ²H, −25.58 for ¹⁷O, 772 for ¹¹⁵In, 107 for ⁷¹Ga and 122 for ⁶⁷Zn, in mb (Pyykkö, Mol. Phys. 116, 1328, 2018), the last good to 8%. The cores are frozen, so their polarisation is left out. The atoms described are any H, any hydroxyl's O, the nearest metal to any H on metal and, where electrons are trapped, the nearby metal or pair of metals whose spheres gain most s electrons in r²SCAN. Beside an H, those must also match the metals that hold the electrons in our DFT code. If that leaves no O or no metal, the most changed one is added, which is that within 4 Å whose 1s level the defect moves most, up or down. In, Ga and Zn count as bonded to O within 2.65, 2.35 and 2.5 Å, and to H within 2.45, 2.2 and 2.25, and H to O within 1.3.", "film's_making": "The film is modelled by 8 cubic, periodic and stoichiometric cells of 171 atoms, with no surface and no hydrogen of their own. A learned potential cooled each from a melt, at 10 K/ps from 1,900 to 700 K, at no pressure. r²SCAN relaxed the cells to zero pressure, though a cube keeps a shear stress of about 1 GPa, and aged them: it put a vacancy (neutral, and +2) or a proton at each O, or a hydride beside each metal atom, relaxed, undid that and relaxed again, and kept any form that was over 0.04 eV lower with no O–O or metal–metal bond. A wider search can still find lower ones. A sputtered or ALD film isn't made so, and its structure may differ.", "known_errors": "Against PySCF's r²SCAN with all electrons in 11 small molecules, the gradients at In, Ga and Zn were on average 10 to 12% too small with the usual potentials, and 2 to 4% with semicore ones, which free the next s and p shells. With either they were about 4% too small at O, and 3% too large at H. In four cells of amorphous InGaZnO₄, semicore potentials raised In's by 10%, Ga's by 9% and Zn's by 4%. No value here is corrected for that. In five defects' cells with the usual potentials, a cutoff of 600 eV or four k-points moved an element's in r²SCAN by under 1% on average. No larger cell was tried, and no second code has repeated a film.", "lab_check": "Against seven measured couplings of Zn, Ga and O in crystalline oxides and hydroxides, r²SCAN's median miss was 20%, which misses our bar of 15%, LAK's 20% and HSE06's 18%. r²SCAN's were 20 to 26% too small at three Ga, 43% at the one Zn, and up to 17% too large at three O. With semicore potentials, which we tried afterwards, its median miss was 18%. We found none at In or H, or in a film.", "series": "Quadrupole couplings: added H atoms in amorphous In–Ga–Zn oxide (In:Ga:Zn = 2:1:1)", "cell": {"name": "cell 5, site 77", "atoms_with_no_defect": "In36 Ga18 Zn18 O99", "side_Å": 13.19, "film's_density_g/cm³": 6.1}, "charge": "+1", "hydrogen_is": "a hydroxyl", "atoms_within_4_Å_of_the_defect_or_described_below,_by_their_numbers_in_this_cell,_xyz_in_Å": "H 171: 0.00 0.00 0.00; O 85: -0.65 -0.13 0.72; O 128: -0.05 -1.05 -1.88; O 122: 2.18 1.12 -0.02; Zn 67: 0.59 -1.66 1.86; In 5: -1.35 -2.12 -0.61; In 25: -1.36 1.92 1.10; Zn 59: 1.22 2.59 -0.92; Ga 38: -1.22 0.04 -2.77; O 118: 0.27 -2.99 0.56; In 27: 2.06 1.45 1.97; O 112: -2.73 -0.50 -1.69; O 130: 2.33 -0.82 2.10; O 157: 0.07 1.88 2.70; O 127: -0.33 3.29 -0.09; O 151: -0.99 1.86 -2.78; In 7: 1.62 -2.33 -2.31; O 120: -2.92 2.28 -0.39; Ga 52: 3.62 0.29 -0.85; O 125: -2.62 -2.53 0.99; O 143: 3.08 -0.78 -2.20; O 160: 0.27 -1.20 3.76; O 170: 1.92 2.22 -2.71", "nuclei": [{"nucleus": "²H of atom 171", "is": "a hydroxyl's H", "neighbours_(and_how_many_O_each_metal_has)": "nearest O at 0.977 and 2.16 Å; its O has In at 2.20 Å (5 O), Zn at 2.27 Å (4 O), In at 2.49 Å (6 O)", "C_Q_MHz": {"r²SCAN": 0.267, "LAK": 0.267, "HSE06": 0.269}, "η": {"r²SCAN": 0.08, "LAK": 0.08, "HSE06": 0.08}}, {"nucleus": "¹⁷O of atom 85", "is": "a hydroxyl's O", "neighbours_(and_how_many_O_each_metal_has)": "In at 2.20 Å (5 O), Zn at 2.27 Å (4 O), In at 2.49 Å (6 O); H at 0.977 Å", "from_the_defect_Å": 0.98, "in_the_perfect_film": "Zn at 2.09 Å (4 O), In at 2.11 Å (5 O), Zn at 2.27 Å (5 O), In at 2.28 Å (6 O)", "moved_from_there_Å": 0.64, "in_the_perfect_film_in_r²SCAN": {"C_Q_MHz": -4.35, "η": 0.32}, "C_Q_MHz": {"r²SCAN": 5.77, "LAK": -5.82, "HSE06": 5.86}, "η": {"r²SCAN": 0.9, "LAK": 0.99, "HSE06": 0.87}}, {"nucleus": "¹¹⁵In of atom 5", "is": "the most changed metal within 4 Å", "neighbours": "O at 2.08, 2.12, 2.14, 2.18, 2.38 and 2.49 Å; nearest metal Ga at 3.06 Å", "from_the_defect_Å": 2.59, "in_the_perfect_film": "O at 2.10, 2.12, 2.18, 2.19, 2.28 and 2.35 Å; nearest metal Zn at 3.00 Å", "moved_from_there_Å": 0.19, "in_the_perfect_film_in_r²SCAN": {"C_Q_MHz": 209, "η": 0.91}, "C_Q_MHz": {"r²SCAN": 290, "LAK": 286, "HSE06": 304}, "η": {"r²SCAN": 0.56, "LAK": 0.57, "HSE06": 0.55}}], "other_atoms_within_4_Å": {"columns": "the atom (and its neighbours), its distance from the defect in Å, C_Q in MHz in the perfect film in r²SCAN, the same here in r²SCAN, LAK and HSE06, and η here in r²SCAN", "rows": ["O 128 (In2Ga) 2.16 4.99 4.34 3.98 4.59 0.87", "O 122 (InGaZn) 2.45 5.73 5.33 4.95 5.52 0.69", "Zn 67 (4 O) 2.56 20.7 30.2 30.8 30.9 0.92", "In 25 (5 O) 2.59 -156 -131 -128 -138 0.92", "Zn 59 (4 O) 3.01 -25.6 -24.6 -25.1 -25.8 0.79", "Ga 38 (4 O) 3.02 -21.2 -19.7 -19.6 -20.4 0.56", "O 118 (In2Zn) 3.05 5.16 5.47 5.09 5.72 0.74", "In 27 (5 O) 3.20 -309 -314 -312 -332 0.44", "O 112 (In2GaZn) 3.24 -3.98 -3.84 -3.68 -3.92 0.35", "O 130 (In3Zn) 3.24 -2.33 -1.98 -1.90 -2.08 0.42", "O 157 (In2Zn2) 3.29 -1.61 1.73 1.62 1.82 0.82", "O 127 (In2Zn2) 3.31 2.64 2.56 2.41 2.65 0.28", "O 151 (In2Ga) 3.48 5.05 5.05 4.66 5.31 0.57", "In 7 (5 O) 3.66 158 160 157 169 0.75", "O 120 (In3Zn) 3.72 1.60 1.73 1.64 1.76 0.83", "Ga 52 (4 O) 3.73 -18.6 -17.6 -17.5 -18.1 0.58", "O 125 (InGaZn) 3.77 3.66 5.05 4.64 5.30 0.04", "O 143 (In2Ga) 3.87 5.01 4.89 4.58 5.05 0.51", "O 160 (InGaZn2) 3.95 -1.93 -1.78 -1.76 -1.78 0.53", "O 170 (InGaZn) 3.99 4.02 3.97 3.73 4.11 0.67"]}, "run_times": ["r²SCAN ground state, with core levels and field gradients, in VASP, 2 runs (171 to 172 atoms): 892 to 950 s each on 16 vCPUs (AMD EPYC, Intel Xeon).", "LAK ground state, with core levels and field gradients, in VASP (172 atoms): 1,103 s on 16 vCPUs (Intel Xeon).", "HSE06 ground state, with core levels and field gradients, in VASP (172 atoms): 2,803 s on 16 vCPUs (Intel Xeon)."]}